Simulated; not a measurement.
{"formula": "Mg5Ag2", "space_group": "C2/c", "property": "optical response and colour of a metal", "method": {"name": "r²SCAN", "program": "dft", "known_error": "In our tests on 21 metals, its reflectance near 633 nm missed the measured one by 4 percentage points in the median, but by 19 to 28 in copper, TiN and AuAl₂, and in an earlier test by 38 in VN."}, "notes": ["The spectrum is that of independent particles, without local fields or spin–orbit coupling. The free electrons' damping isn't calculated, but taken as 0.1 eV. The transitions between bands are smeared by 0.1 eV, and their lifetimes, which would smooth peaks and dips, are left out.", "A reflectance is a flat surface's at normal incidence, and the colour is that of its mirror reflection in daylight. They and ε are means over polarisations. The film is free-standing and has that mean ε, and the sunlight is AM1.5G. The sphere is far smaller than the wavelength, and a value for a range is a mean over photon energy.", "r²SCAN puts the filled d bands of Ag too high, so any transitions from them begin too low, in a true metal by some tenths of an eV.", "The lowest plasmon is taken as the first energy at which ε₁ rises through zero with an ε₂ under 2, or under 5 if that zero is sharp. The strongest peak of energy loss can lie far higher. Over 8 eV ε₁ often grazes zero, so the plasmon can be many eV wide, and another zero could have counted. Its energy hasn't been tested against measurement."], "values": {"unscreened_plasma_energy_of_free_electrons_eV": 6.27, "least_unscreened_plasma_energy_over_polarisations_eV": 5.93, "polarisation_of_plasmon_and_onset": "in the direction in which the crystal conducts best", "lowest_plasmon_eV": 9.78, "interband_onset_eV": null, "reflectance_percent": {"450 nm": 83, "550 nm": 82, "633 nm": 82, "650 nm": 82}, "permittivity_at_633_nm": {"ε1": -28, "ε2": 19}, "interband_ε2": {"0.5 eV": 80, "0.75 eV": 35, "1 eV": 27, "1.25 eV": 41, "1.5 eV": 43, "2 eV": 17, "3 eV": 4.7, "5 eV": 1.0}, "plasmonic_quality_−ε1/ε2_at_633_nm": 1.5, "colour_CIELAB": {"L*": 93, "a*": 0, "b*": 0, "C*": 1}, "sunlight_absorbed_by_an_opaque_piece_percent": 19, "daylight_through_a_10_nm_film_percent": 20, "width_of_hyperbolic_range_eV": 0.0, "absorption_of_a_small_sphere_in_water_um2_per_um3": {"400 to 700 nm": 8.3, "700 to 1350 nm": 2.6}, "mean_interband_ε2_from_800_to_2500_nm": 40}, "structure": {"cell": {"a": 13.752, "b": 5.152, "c": 7.939, "beta": 97.47}, "sites": [["Mg", "4e", 0, 0.2496, 0.25], ["Mg", "8f", 0.121, 0.1842, 0.9489], ["Mg", "8f", 0.2175, 0.3402, 0.3213], ["Ag", "8f", 0.0859, 0.3137, 0.5957]], "relaxed_in": "r²SCAN", "starting_structure": "a calculated one from the Alexandria database"}, "ground_state": {"method": "r²SCAN", "program": "dft", "energy_above_hull_meV_per_atom": 29, "magnetic_order": "none"}, "notes_on_the_results": {"notes": ["The free electrons' plasma energy is 6.27 eV (6.7 at 8° from c, 6.2 along b and 5.9 nearly perpendicular to the bc plane). The plasmon is given for light polarised in the direction in which the crystal conducts best. With the transitions between bands, the lowest plasmon lies at 9.78 eV, where that polarisation's ε₁ rises through zero and ε₂, with the free electrons' part, is 0.78.", "Up to 8 eV, the mean ε₂ of the transitions between bands has a local peak of 47 at 1.4 eV. For light polarised in the direction in which the crystal conducts best, the ε₂ of the transitions between bands is already over 1 at 0.3 eV, the lowest energy that is looked at, so no onset is given. A clear window, in which it stays under 1 just above the plasmon, is looked for only where the plasmon lies under 5 eV.", "Between 0.5 and 5 eV, a small sphere of it in water absorbs with its most prominent peak at 4.90 eV, where its cross-section for each volume is 480 μm² per μm³ and ε is −3.4 + 1.0i. The sphere's plasmon needs ε₁ near −3.5 and a small ε₂.", "From 1.07 eV to 1.25 eV, ε₁ is negative for one polarisation and positive for another. But to count as hyperbolic it has to be larger in size than ε₂ in both, and no such range is 0.05 eV wide. Within that stretch it comes nearest at 1.16 eV, where ε is −33 + 30i along b and 4.7 + 52i perpendicular to the bc plane."]}, "run_times": {"this_property": ["r²SCAN single point with independent-particle optics (14 atoms, 240 k-points, 120-point k-mesh for the optics, 171 bands, k·p interpolation between the k-points): 71 s on 16 vCPUs (Intel Xeon)."]}}